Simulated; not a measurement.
{"compound": "Fe(C5Me5)(C4H4N)", "formula": "C14H19FeN", "g_per_mol": 257.2, "ligands_with_charges_guessed_from_their_bond_lengths": {"C5Me5": "Cc1c(C)c(C)[c-](C)c1C, bound by 5 C", "C4H4N": "c1cc[n-]c1, bound by 4 C and 1 N"}, "crystal": "The start is a measured structure (at 148 K, Brunker et al., 2011, doi:10.1021/om200053p; COD 4064337). Some of its sites were disordered, and only one of each was kept. As it's used here, it's in P2_1/c and is made of molecules, with 4 C14H19FeN in a primitive cell.", "method": "Plane-wave PAW DFT in VASP 6.6.1, at 520 eV, without spin–orbit coupling. rev-vdW-DF2 relaxed the crystal, with its cell and in its starting symmetry unless a mode at Γ proved clearly unstable, and the free molecule. r²SCAN-D4, r²SCAN+rVV10 and, in all but the dearest crystals, PBE0-D4 are single points on those structures. The compound is taken to stay this crystal and to evaporate whole: melting, other crystal forms, the loss of a ligand and decomposition weren't calculated, so a value doesn't show that it can be sublimed. Each molecule is in a cube that keeps it over 9 Å from its images, with a dipole correction. The crystal's k-mesh is 2×2×2 for its energies, in a primitive cell of 8.0×11.3×13.3 Å, and repeats over at least 10.5 Å for its relaxation. PBE0's exact exchange is cut off at 7 Å in both phases. No larger or smaller molecule was tried in the vapour. Every method shares rev-vdW-DF2's harmonic vibrations. The crystal has no thermal expansion or disorder, which overstates the entropy of sublimation and the pressure. The gas is ideal, with one conformer and any mirror image. Above its melting point the real pressure is the liquid's, which is lower. The vibrations come from finite differences, of 0.007 Å in the gas and 0.007 Å in the crystal, in a cell of 280 atoms at one k-point, with Phonopy and no dipole–dipole correction. Imaginary modes count as real, and none as under 8 cm⁻¹. By our own approximation, each group that can turn has a weak further spring, so that its entropy tends to a free rotor's and doesn't grow without limit.", "known_errors": ["In a check against measurements, rev-vdW-DF2 met our marks for enthalpies and temperatures, but missed our mark for changes between like compounds. They're mostly halides, carbonyls, cyclopentadienyls and β-diketonates, with no amide or alkoxide. Some vibrations, single points and gases' shapes were redone after its first scores.", "On 69 measured crystals the enthalpy's mean error was 13% in rev-vdW-DF2, 13% in r²SCAN-D4, 19% in r²SCAN+rVV10 and 11% in PBE0-D4, with biases of +8%, +3%, +17% and +3%. Part of that is the measurements', as two of one compound differ by 13% on average, in the 39 that have several. In rev-vdW-DF2 the change between 92 like pairs was off by 14 kJ/mol (81% of its mean size), with the right sign in 40 of the 53 changes of 10 kJ/mol or more.", "On 29, the kelvins at which a measured pressure is reached were off by 8%, 12%, 8% and 12%, in that order of methods, and the pressures by a mean 1.0, 1.6, 1.0 and 1.7 powers of ten. For the 16 metal-organics, hypothetical packings included, log10 of the calculated pressure over the measured one averaged +1.2, +1.9, +0.1 and +2.4, and 9 M(acac)3's entropies of sublimation were 12 to 20% too high, which r²SCAN+rVV10's high enthalpies offset.", "Hypothetical packings were off by 24% in 25 enthalpies and 15% in 6 temperatures, in rev-vdW-DF2. The worst temperature, ZrBr4's, was off by -44%.", "A second DFT program, our DFT code, repeated 44 early crystals' static energies on the same structures. It differed by a mean 1.5% in r²SCAN+rVV10, but was always lower in rev-vdW-DF2: by 4 to 7% for compounds with carbon, and by up to 18% for halides.", "In small crystals, 680 eV (six tested) or finer grids (five) moved the static energies by 0.6% at most. Another 3 Å on the least vacuum and the mesh's least repeat (eleven) moved them by up to 0.3%, or 2% in SbI3. A larger cell for the vibrations moved six crystals' entropies by up to 1.6%, and their lowest optical modes by up to 7%, but in 39 whose first cell had forces of over 0.04 eV/Å it moved the entropy by up to 6%, and in 17 of those a low mode by 10 to 58%. ", "For a random 30 early molecules of over 35 atoms, a longer search of the gas's shapes, from another seed, gained at most 0.6 kJ/mol (0.3% of the static energy). "], "spin": {"net_unpaired_electrons": "0", "about": "No other spin of the crystal's own molecule was calculated."}, "sublimation": [{"change": "Fe(C5Me5)(C4H4N), crystal → Fe(C5Me5)(C4H4N), gas", "static_energy_kJ_per_mol": {"rev-vdW-DF2": 101.6, "r²SCAN-D4": 90.3, "r²SCAN+rVV10": 104.9, "PBE0-D4": 88.1, "range": "16.8 kJ/mol, 17% of their mean size"}, "enthalpy_at_298_K_kJ_per_mol": {"rev-vdW-DF2": 95.9, "r²SCAN-D4": 84.6, "r²SCAN+rVV10": 99.2, "PBE0-D4": 82.5, "range": "16.7 kJ/mol, 18% of their mean size"}, "entropy_at_298_K_and_1_bar_J_per_mol_K": 211, "zero_point_change_kJ_per_mol": -3.8}], "vapour_pressure_over_the_crystal": {"°C": [25, 50, 100, 150], "log10_Pa": {"r²SCAN-D4": [1.2, 2.3, 4.2, 5.5], "r²SCAN+rVV10": [-1.4, 0.0, 2.1, 3.7], "PBE0-D4": [1.6, 2.7, 4.5, 5.8]}, "K_at_which_it_is_133_Pa_(1_Torr)": {"rev-vdW-DF2": 361, "r²SCAN-D4": 318, "r²SCAN+rVV10": 374, "PBE0-D4": 310, "range": "64 K, 19% of their mean size"}}, "parts_of_the_first_static_energy_kJ_per_mol": {"parting_the_rigid_molecules_in_rev-vdW-DF2": 105.8, "their_relaxing_in_the_gas_in_rev-vdW-DF2": -4.3, "the_D4_term_of_r²SCAN-D4": 59.2, "the_D4_term_of_PBE0-D4": 95.2}, "in_rev-vdW-DF2": {"mean_bonds_Å": {"measured": {"Fe–N": 2.047, "Fe–C": 2.036}, "relaxed_crystal": {"Fe–N": 2.039, "Fe–C": 2.035}, "gas": {"Fe–N": 2.032, "Fe–C": 2.03}}, "crystal": {"density_g_per_cm3": 1.419, "short_contacts_between_molecules_Å": {"N···H": 2.41, "C···H": 2.58, "H···H": 2.22}, "lowest_optical_modes_at_Γ_cm-1": "28 29 31 34 39 39 43 44 46 46 52 58", "space_group": "P2_1/c", "hall_symbol": "-P 2ybc", "cell_Å_and_degrees": [8.022, 13.265, 13.496, 90.0, 123.071, 90.0], "fractional_sites": "Fe 0.6458 0.3823 0.7987; N 0.7212 0.4744 0.9381; C 0.2917 0.5039 0.5803; C 0.2826 0.2640 0.5814; C 0.7417 0.5748 0.7003; C 0.7331 0.1844 0.7055; C 0.0144 0.3781 0.7694; C 0.5357 0.4306 0.8939; C 0.8551 0.3944 0.9725; C 0.5495 0.3231 0.8994; C 0.7547 0.2999 0.9500; C 0.4688 0.4361 0.6306; C 0.4657 0.3275 0.6314; C 0.6716 0.4679 0.6825; C 0.6674 0.2922 0.6845; C 0.7945 0.3792 0.7154; H 0.3314 0.5768 0.6265; H 0.1728 0.4701 0.5871; H 0.2294 0.5198 0.4858; H 0.1897 0.2875 0.6146; H 0.3176 0.1835 0.6016; H 0.1894 0.2706 0.4839; H 0.7151 0.6071 0.6172; H 0.9016 0.5807 0.7685; H 0.6621 0.6222 0.7285; H 0.6221 0.1362 0.7060; H 0.8756 0.1745 0.7909; H 0.7525 0.1563 0.6355; H 0.0782 0.3037 0.8075; H 0.0927 0.4343 0.8406; H 0.0494 0.3941 0.7021; H 0.4045 0.4771 0.8632; H 0.0127 0.4088 0.0107; H 0.4282 0.2701 0.8712; H 0.8217 0.2253 0.9676"}, "gas": {"Fe(C5Me5)(C4H4N)": {"search": "The learned potential OrbMol-v2 relaxed 24 shaken starts, with any groups turned, and no other isomer tried. DFT relaxed the shape that it has in the crystal's start, and the potential's lowest. They ended within 0.3 kJ/mol. One ring was then turned halfway to its next atom and it was relaxed again, which gained under 0.3 kJ/mol, if anything.", "ligand_atoms_at_bonding_distance": "Fe has 9 C and 1 N", "dipole_D": 2.43, "symmetry_within_0.3_Å": {"symmetry_number": 1}, "lowest_modes_cm-1": "24 101 106 108 141 143 144 145 150 151 163 232", "structure_Å": "Fe -0.011 0.395 -0.195; N 0.315 1.239 -2.015; C 0.778 -2.232 -1.761; C -2.231 -1.824 -0.758; C 2.739 -1.071 0.482; C -2.133 -0.322 2.069; C 0.936 0.143 2.834; C -0.985 1.479 -1.579; C 1.143 1.801 -1.048; C -0.992 2.187 -0.336; C 0.380 2.395 0.006; C 0.360 -1.584 -0.481; C -0.996 -1.377 -0.041; C 1.243 -1.037 0.517; C -0.952 -0.700 1.231; C 0.432 -0.490 1.576; H 1.729 -1.820 -2.128; H 0.030 -2.078 -2.552; H 0.910 -3.321 -1.629; H -2.084 -1.834 -1.848; H -3.086 -1.166 -0.541; H -2.516 -2.847 -0.454; H 3.176 -0.217 1.021; H 3.119 -1.045 -0.550; H 3.125 -1.992 0.954; H -3.018 -0.112 1.450; H -1.929 0.573 2.675; H -2.402 -1.137 2.764; H 0.236 0.901 3.215; H 1.908 0.635 2.679; H 1.071 -0.611 3.631; H -1.837 1.148 -2.170; H 2.225 1.763 -1.156; H -1.866 2.491 0.236; H 0.769 2.890 0.893"}}}, "run_times": ["r²SCAN single point on a molecule, to choose its spin, in VASP (35 atoms): 71 s on 16 vCPUs (AMD EPYC).", "rev-vdW-DF2 relaxation of a crystal and its cell in VASP (140 atoms): 2,080 s on 16 vCPUs (AMD EPYC).", "rev-vdW-DF2 force constants of a crystal by finite differences in VASP, 9 runs (280 atoms): 2,277 to 4,343 s each on 32 vCPUs (AMD EPYC, Intel Xeon).", "phonons and free energies from the force constants, in Phonopy (140 atoms): 5 s on 4 vCPUs (AMD EPYC).", "single points on a crystal, up to r²SCAN+rVV10, in VASP (140 atoms): 1,002 s on 16 vCPUs (AMD EPYC).", "single points on a crystal, up to PBE0, in VASP (140 atoms): 5,011 s on 32 vCPUs (AMD EPYC).", "rev-vdW-DF2 single point on a molecule in its crystal's shape, in VASP (35 atoms): 110 s on 16 vCPUs (Intel Xeon).", "a search of a molecule's shapes, with the learned potential OrbMol-v2 (35 atoms): 125 s on 8 vCPUs (AMD EPYC).", "rev-vdW-DF2 relaxation of a molecule in VASP, 3 runs (35 atoms): 804 to 1,876 s each on 16 vCPUs (AMD EPYC, Intel Xeon).", "rev-vdW-DF2 force constants of a molecule by finite differences in VASP, 3 runs (35 atoms): 1,602 to 2,047 s each on 16 vCPUs (AMD EPYC, Intel Xeon).", "single points on a molecule, up to r²SCAN+rVV10, in VASP (35 atoms): 311 s on 16 vCPUs (AMD EPYC).", "single points on a molecule, up to PBE0, in VASP (35 atoms): 312 s on 16 vCPUs (AMD EPYC)."]}